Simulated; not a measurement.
{"formula": "Ba5SrLa2Fe4O15", "space_group": "Cc", "property": "Bader charges", "method": {"name": "r²SCAN+U (U = 2.5 eV on Fe), with Bader's analysis of the density", "program": "our DFT code", "known_error": "In our tests on over 100 crystals, our DFT code's and VASP's mean charges of an element differed by 0.01 e in the median, and by about 0.3 e at most, in perchlorates, where our DFT code's match a calculation with all the electrons."}, "notes": ["Sites are numbered by element in the order of the structure's list, and are given only where an element's atoms differ by 0.05 e or more.", "A Bader charge is not an oxidation state: in a salt it's usually smaller, and in an alloy it also counts how the atoms share the space.", "Our own script averages the atoms' charges, and gives any maximum of the density on a bond between two like atoms of a non-metal or metalloid to those atoms.", "The remaining notes are on the crystal's structure and ground state.", "In our tests on oxides, the gap in r²SCAN with a U missed measured ones by 0.5 eV on average, and was about as often too wide as too narrow.", "r²SCAN+U can choose the wrong magnetic order, or give one to a crystal that really has none."], "caution": "The crystal's structure or ground state is in some doubt; see the notes after the results.", "values": {"mean_charges_e": {"Ba": 1.56, "Sr": 1.59, "La": 2.12, "Fe": 1.73, "O": -1.37}, "charges_of_unlike_sites_e": {"Fe1": 1.69, "Fe2": 1.69, "Fe3": 1.84, "Fe4": 1.69}, "mean_basin_volumes_Å3": {"Ba": 23.7, "Sr": 15.6, "La": 17.5, "Fe": 9.2, "O": 14.8}}, "structure": {"cell": {"a": 11.837, "b": 20.487, "c": 7.054, "beta": 90.23}, "sites": [["Ba", "4a", 0, -0.0003, 0], ["Ba", "4a", 0.0066, 0.175, 0.1577], ["Ba", "4a", 0.0013, 0.3317, 0.4718], ["Ba", "4a", 0.2381, 0.4131, 0.1638], ["Ba", "4a", 0.2568, 0.0914, 0.6551], ["Sr", "4a", 0.2854, 0.2411, 0.3252], ["La", "4a", 0.2207, 0.2635, 0.8238], ["La", "4a", 0.4947, 0.0215, 0.3269], ["Fe", "4a", 0.2313, 0.4143, 0.6601], ["Fe", "4a", 0.2654, 0.0916, 0.1546], ["Fe", "4a", 0.4986, 0.1672, 0.5142], ["Fe", "4a", 0.5022, 0.3212, 0.1586], ["O", "4a", 0.0032, 0.251, 0.8314], ["O", "4a", 0.1231, 0.2938, 0.1554], ["O", "4a", 0.126, 0.3776, 0.836], ["O", "4a", 0.1324, 0.2019, 0.527], ["O", "4a", 0.1269, 0.4654, 0.5225], ["O", "4a", 0.136, 0.0591, 0.2661], ["O", "4a", 0.2368, 0.1662, 0.0089], ["O", "4a", 0.2766, 0.3399, 0.53], ["O", "4a", 0.3437, 0.4648, 0.7671], ["O", "4a", 0.3534, 0.0302, 0.0221], ["O", "4a", 0.3714, 0.309, 0.0111], ["O", "4a", 0.3755, 0.1233, 0.3309], ["O", "4a", 0.3785, 0.2077, 0.6652], ["O", "4a", 0.5148, 0.4027, 0.2694], ["O", "4a", 0.4973, 0.0832, 0.6599]], "relaxed_in": "r²SCAN+U (U = 2.5 eV on Fe)", "starting_structure": "a calculated one from the Materials Project"}, "ground_state": {"method": "r²SCAN+U", "program": "our DFT code", "energy_above_hull_meV_per_atom": 0, "magnetic_order": "ferrimagnetic", "kind_of_order_is_decided_in_this_method": false}, "notes_on_the_results": {"notes": ["The remaining notes are on the crystal's structure and ground state.", "The magnetic order is undecided, since the lowest states are too close to rank with confidence.", "The gap depends on the order: in r²SCAN+U and on the same k-points, another state, with opposed spins and no net moment, has a gap that is 0.14 eV wider."]}, "run_times": {"this_property": ["Our DFT code, r²SCAN+U single point with Bader charges (54 atoms, 48 k-points, spin-polarised): 5.1 min on 16 vCPUs (AMD EPYC)."]}}